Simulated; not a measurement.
{"formula": "Rb4HgP2S8", "space_group": "P-1", "property": "electric field gradients and quadrupole couplings", "method": {"name": "r²SCAN+rVV10", "program": "dft", "known_error": "These runs use's own PAW data, which differ from the ground state's."}, "notes": ["The gradients are for atoms at rest. Vzz is the tensor's principal value of largest size. A coupling is the size of eQVzz/h, for the isotope's tabulated quadrupole moment Q (Stone, IAEA, INDC(NDS)-0833, 2021). A site's number counts its element's sites in the structure's order.", "Spin–orbit coupling is left out, which can move the gradients at and beside Hg. In our tests it moved some heavy elements' by next to nothing, and Bi's in Bi₂Se₃ by over half.", "We haven't compared a gradient at Hg with measurement, so the known error doesn't cover it.", "The remaining notes are on the crystal's structure and ground state.", "The gap in r²SCAN+rVV10 is typically 20 to 30% too narrow, by our tests."], "values": {"sites": {"Rb1": {"Vzz_1e21_V_per_m2": -3.15, "asymmetry": 0.18, "isotope": "87Rb", "quadrupole_coupling_size_MHz": 10.2, "highest_NQR_line_MHz": 5.12}, "Rb2": {"Vzz_1e21_V_per_m2": -3.31, "asymmetry": 0.61, "isotope": "87Rb", "quadrupole_coupling_size_MHz": 10.7, "highest_NQR_line_MHz": 5.67}, "Hg": {"Vzz_1e21_V_per_m2": -70.0, "asymmetry": 0.24, "Vzz_axis": "towards a neighbouring S", "isotope": "201Hg", "quadrupole_coupling_size_MHz": 655, "highest_NQR_line_MHz": 331}, "P": {"Vzz_1e21_V_per_m2": 3.81, "asymmetry": 0.12}, "S1": {"Vzz_1e21_V_per_m2": 18.9, "asymmetry": 0.14, "isotope": "33S", "quadrupole_coupling_size_MHz": 31.7, "highest_NQR_line_MHz": 15.9}, "S2": {"Vzz_1e21_V_per_m2": -18.4, "asymmetry": 0.69, "isotope": "33S", "quadrupole_coupling_size_MHz": 30.9, "highest_NQR_line_MHz": 16.7}, "S3": {"Vzz_1e21_V_per_m2": 19.2, "asymmetry": 0.13, "isotope": "33S", "quadrupole_coupling_size_MHz": 32.3, "highest_NQR_line_MHz": 16.2}, "S4": {"Vzz_1e21_V_per_m2": 19.7, "asymmetry": 0.12, "isotope": "33S", "quadrupole_coupling_size_MHz": 33.1, "highest_NQR_line_MHz": 16.6}}}, "structure": {"cell": {"a": 6.653, "b": 6.879, "c": 9.191, "alpha": 97.29, "beta": 91.86, "gamma": 92.92}, "sites": [["Rb", "2i", 0.1929, 0.2594, 0.4709], ["Rb", "2i", 0.3881, 0.6822, 0.1559], ["Hg", "1a", 0, 0, 0], ["P", "2i", 0.297, 0.7772, 0.7358], ["S", "2i", 0.1258, 0.5668, 0.8151], ["S", "2i", 0.1497, 0.0482, 0.7775], ["S", "2i", 0.3061, 0.7508, 0.5141], ["S", "2i", 0.4275, 0.1904, 0.1622]], "relaxed_in": "r²SCAN+rVV10", "starting_structure": "a guess, made by putting other elements into another crystal's structure, and relaxing or resizing it with learned potentials"}, "ground_state": {"method": "r²SCAN+rVV10", "program": "dft", "energy_above_hull_meV_per_atom": 0, "magnetic_order": "none"}, "run_times": {"this_property": ["r²SCAN+rVV10 single point with electric field gradients (15 atoms, 96 k-points): 64 s on 4 vCPUs (Intel Xeon)."]}}